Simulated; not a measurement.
{"formula": "Ta2MnRu3", "space_group": "P4/mmm", "property": "Mössbauer parameters", "of": {"nucleus": "99Ru"}, "method": {"name": "r²SCAN", "program": "dft", "known_error": "In our tests its isomer shifts missed 11 measured ones by 0.06 mm/s on average, of a range of 1.9."}, "notes": ["The parameters are for atoms at rest. Velocities are for the γ ray of 89.4 keV. The coupling is eQVzz, for the excited level's tabulated quadrupole moment Q of +231 mb (Stone, IAEA, INDC(NDS)-0833, 2021). A site's number counts its element's sites in the structure's order.", "The hyperfine field rests on the calculated magnetic order, leaves out its orbital and dipolar parts, which can be as large, and isn't given as a value. In our tests on two oxides, with parallel spins, it was 0.9 and 2.9 times the measured one.", "The isomer shift is against Ru metal, from the density at the nucleus by a straight line that is fitted to the measured shifts of 11 sites. Four of those are complex ions, which we calculated in salts of our own choice. We haven't compared this nucleus's calculated couplings with measured ones.", "Spin–orbit coupling is left out, which can move the gradients at and beside Ta. In our tests it moved some heavy elements' by next to nothing, and Bi's in Bi₂Se₃ by over half.", "The gradients are those of the magnetic state, whose order, uneven filling of the orbitals or slight distortion can give a site a gradient or an asymmetry that the structure's symmetry forbids.", "The remaining notes are on the crystal's structure and ground state.", "r²SCAN can give a metal moments that are too large, or that the real one lacks, and can choose the wrong order."], "caution": "The crystal's structure or ground state is in some doubt; see the notes after the results.", "values": {"sites": {"Ru1": {"isomer_shift_mm_per_s": -0.05, "quadrupole_coupling_mm_per_s": -0.34, "Vzz_1e21_V_per_m2": -4.42, "asymmetry": 0, "Vzz_axis": "along c (towards a neighbouring Ru)", "contact_hyperfine_field_T": null}, "Ru2": {"isomer_shift_mm_per_s": -0.13, "quadrupole_coupling_mm_per_s": -0.22, "Vzz_1e21_V_per_m2": -2.79, "asymmetry": 0, "Vzz_axis": "along c", "contact_hyperfine_field_T": null}}, "mean_isomer_shift_mm_per_s": -0.1}, "structure": {"cell": {"a": 3.154, "c": 9.21}, "sites": [["Ta", "2g", 0, 0, 0.3221], ["Mn", "1a", 0, 0, 0], ["Ru", "1d", 0.5, 0.5, 0.5], ["Ru", "2h", 0.5, 0.5, 0.1695]], "relaxed_in": "r²SCAN", "starting_structure": "a calculated one from the Alexandria database"}, "ground_state": {"method": "r²SCAN", "program": "dft", "energy_above_hull_meV_per_atom": 0, "magnetic_order": "antiferromagnetic", "kind_of_order_is_decided_in_this_method": false}, "notes_on_the_results": {"notes": ["At Ru1 the calculation gives a contact hyperfine field of zero.", "At Ru2 the calculation gives a contact hyperfine field of size 25.0 T.", "By Löwdin's projections, Ru1's d orbitals hold 7.34 electrons, and dxy + dx²−y² − (dxz + dyz)/2 − dz² is +0.02, with z along the axis of Vzz; Ru2's d orbitals hold 7.45 electrons, and dxy + dx²−y² − (dxz + dyz)/2 − dz² is −0.04, with z along the axis of Vzz. These counts move charge from anions to cations, so they compare only between sites with like neighbours, and to about 0.03 electron. A positive imbalance makes Vzz more positive, but uneven p orbitals, which aren't counted, often outweigh it.", "The remaining notes are on the crystal's structure and ground state.", "The magnetic order is undecided, since the lowest states are too close to rank with confidence."]}, "run_times": {"this_property": ["r²SCAN single point with electric field gradients, 2 runs (12 atoms, spin-polarised): 25 s (484 k-points) and 43 s (1,024 k-points) on 16 vCPUs (AMD EPYC).", "r²SCAN single point (12 atoms, 484 k-points, spin-polarised): 30 s on 16 vCPUs (AMD EPYC).", "Together these used 26 vCPU-minutes."]}}